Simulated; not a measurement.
{"fragment": "CF3C(O)CC(CF)O", "formula": "C5O2F4", "face": "θ-CuAl₂(001)", "about": "Part of a network of reactions for the thermal atomic layer deposition of CuAl2 on itself. The slab was cut from the crystal at rev-vdW-DF2's lattice (a = 6.044, c = 4.870 Å), and is 7.1 Å thick, with its lowest 55% of atoms held and Al outermost. In rev-vdW-DF2 it had the lowest surface energy of 29 endings of 9 low-index faces that aren't polar, each in its smallest cell, at chemical potentials midway between those of the film's equilibria with its two neighbouring solids. In rev-vdW-DF2's tests of this slab with Cl, CO and an adatom, a finer k-mesh than the energies' moved an energy of adsorption by up to 0.07 eV (5.8%), a wider cell (where the site was the same) by 0.02 eV (1.8%), and more held layers by 0.10 eV (8.0%), where the percentages are of those energies' mean size. The film is taken to be this form of the crystal, though it may grow in another, or be amorphous.", "method": "Plane-wave PAW DFT. rev-vdW-DF2 made the structures and vibrations, from starts that learned potentials proposed, and r²SCAN+rVV10, optB88-vdW and RPBE are single points on those structures. optB88-vdW is close kin to rev-vdW-DF2, so their agreement shows little, and RPBE has no dispersion, so it binds large fragments too weakly. A star marks what is adsorbed. Each fragment is alone in its cell on a clean face, where a film that grows is crowded and rough. Energies are electronic, with no zero-point energy unless they say so. The slab is Al80Cu30, with its lowest 60 atoms held, in a cell of 1.83 nm² by 25 Å, with a dipole correction. Its k-mesh is 2×2 shifted for structures and 3×3 for energies, which are extrapolated from a Gaussian smearing of 0.2 eV. Each energy had a search for lower electronic states. rev-vdW-DF2's also tested for a magnet, and the other methods have spin only where it found one. Free molecules and solids were relaxed in rev-vdW-DF2 too, in cells and meshes of their own, and each method has one cutoff for them and the slab. Atoms count as bonded within 1.22 times the sum of their covalent radii plus 0.1 Å, and hollows of different stacking aren't told apart. Wavenumbers are with the slab held still, so by the reduced mass the stretch of a bond to one of its atoms is too low, by up to about half where that atom is much the lighter.", "search": "The learned potential PET-MAD relaxed 112 starts, which were made by docking it at random sites. It then tried 96 changes to the lowest. Another learned potential relaxed 144 more starts. DFT relaxed 4 of the proposed structures.", "known_errors": ["Against 9 binding energies of H, O and small molecules on Ru, Rh and Ir, derived from measurements, the mean absolute error was 0.33 eV (29% of the mean size) in rev-vdW-DF2, 0.49 (43%) in r²SCAN+rVV10, 0.33 (29%) in optB88-vdW and 0.29 (25%) in RPBE. In rev-vdW-DF2, all of them were too strong. RPBE's error is mostly that of NH₃ and two alkanes, which it binds too weakly or not at all. In rev-vdW-DF2, 7 differences between them of over 0.2 eV (0.61 on average) were 25% off, and 100% had the right sign. So rev-vdW-DF2 missed our pass mark (0.2 eV and 25%, with differences under 50% off and 85% right in sign). Trends between faces are barely tested. No measured case had a halogen, a precursor or a large ligand, or was on Mo or a compound.", "A random 75 early fragments were searched again, about three times as hard and from another seed. In rev-vdW-DF2 that found a state over 0.1 eV lower (3% of a mean formation energy) in 6 of them, by at most 0.8 eV. The larger ones among them had had about 50 to 65 starts on PET-MAD, where later ones have 112."], "first_starts_that_became_something_else_on_PET-MAD": {"CC(O)CC(CF3)O* + F*": 13, "CF2C(O)CC(CF)O* + F*": 6, "CC(O)CC(CF2)O* + 2 F*": 5, "CCCC(CF3)O* + F* + O*": 3, "others": 11}, "formation_energy_eV": {"reaction": "2 H2O(g) + 5 CH4(g) + 4 HF(g) → CF3C(O)CC(CF)O* + 14 H2(g)", "rev-vdW-DF2": 7.44, "r²SCAN+rVV10": 8.18, "optB88-vdW": 6.84, "RPBE": 9.94, "range": "3.10 eV, 38% of their mean size (1.34 eV without RPBE)", "signs": "agree"}, "in_rev-vdW-DF2": {"bonded": "O to 1 Al (×2); C to 1 Al (×2); F to 1 Al", "bonds_to_the_slab_Å": {"O1–Al(s)": [1.79], "C3–Al(s)": [1.94], "F4–Al(s)": [1.9], "C5–Al(s)": [1.99], "O7–Al(s)": [1.81]}, "own_bonds_Å": {"O1–C2": 1.35, "C2–C3": 1.37, "C3–F4": 1.59, "C2–C5": 1.46, "C5–C6": 1.37, "C6–O7": 1.33, "C6–C8": 1.53, "C8–F9": 1.35, "C8–F10": 1.35, "C8–F11": 1.37}, "bader_charge_e": -3.37, "bader_charges_e": {"O1": -1.32, "C2": 0.6, "C3": -0.44, "F4": -0.73, "C5": -0.62, "C6": 0.63, "O7": -1.34, "C8": 1.74, "F9": -0.63, "F10": -0.62, "F11": -0.63}, "work_function_eV": {"clean": 4.06, "with_it": 4.78}, "largest_move_of_a_slab_atom_Å": 0.89, "poses_and_their_eV_above_it_on_the_structures_mesh": [["O to 1 Al (×2); C to 1 Al (×2); F to 1 Al", 0.0], ["O to 1 Al (×2); C to 1 Al (×2); F to 1 Al", 0.15], ["O to 1 Al (×2); C to 1 Al (×3); F to 1 Al", 0.25]], "structure_Å": "O1 0.00 0.00 2.07; C2 -1.18 0.65 2.03; C3 -2.39 0.04 1.80; F4 -2.24 -1.54 1.84; C5 -1.24 2.10 1.89; C6 -2.06 2.97 2.55; O7 -2.36 4.20 2.12; C8 -2.77 2.67 3.87; F9 -2.29 1.58 4.50; F10 -2.65 3.72 4.72; F11 -4.11 2.48 3.66; Al(s) 0.48 -0.53 0.44; Al(s) -3.45 0.70 0.31; Al(s) -2.41 -2.52 0.22; Al(s) -0.50 2.76 0.16; Al(s) -2.69 4.82 0.45"}, "doubts": ["Some of these results are doubtful; see the notes after them."], "notes_on_the_results": {"doubts": ["It moves an atom of the slab by 0.89 Å, so it doesn't simply lie on the face as that was cut.", "In DFT 1 of its 4 starts didn't stay whole, and the lowest of those became CC(O)CC(CF3)O* + F*, so this minimum may be a high and short-lived one, whose energy is no guide to how strongly the face binds it."]}, "run_times": ["a search for a fragment's poses with the learned potential PET-MAD (121 atoms): 1,016 s on 16 vCPUs (AMD EPYC).", "relaxations with a learned potential, and not DFT (121 atoms): 14 s on one shared H100.", "rev-vdW-DF2 relaxation of a slab, 5 runs (110 to 121 atoms): 31 to 369 s each on 16 vCPUs (AMD EPYC).", "rev-vdW-DF2 single point on a slab, with a search for lower electronic states, 3 runs (110 to 121 atoms): 31 to 397 s each on 16 vCPUs (AMD EPYC).", "r²SCAN+rVV10 single point on a slab, with a search for lower electronic states, 2 runs (110 to 121 atoms): 165 to 296 s each on 16 vCPUs (AMD EPYC).", "optB88-vdW single point on a slab, with a search for lower electronic states, 2 runs (110 to 121 atoms): 66 to 117 s each on 16 vCPUs (AMD EPYC).", "RPBE single point on a slab, with a search for lower electronic states, 2 runs (110 to 121 atoms): 41 to 81 s each on 16 vCPUs (AMD EPYC).", "rev-vdW-DF2 force constants of an adsorbate by finite differences in the DFT code, 2 runs (121 atoms): 1,036 to 1,297 s each on 16 vCPUs (AMD EPYC)."]}